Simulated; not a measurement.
{"material": "A free film of rutile (P4₂/mnm) GeO2 with (101) faces, 2 layers of cations thick, at its crystal's own lattice, bare", "series": ["A free film of a compound in the phase rutile (P4₂/mnm) with (101) faces, 2 layers of cations thick, at its crystal's own lattice, bare. What changes is the compound.", "A free film of rutile (P4₂/mnm) GeO2 with (101) faces, at its crystal's own lattice, bare. What changes is the thickness."], "method": "Plane-wave PAW DFT in VASP 6.6.1, with static nuclei and a 600 eV cutoff, on a neutral periodic film of Ge4O8 with 14 Å of vacuum and a dipole correction. It was cut from the crystal's r²SCAN+rVV10 structure (indexed on a cell of 4.404, 4.404 and 2.875 Å at 90.0°, 90.0° and 90.0°), with a face of 4.404 × 5.259 Å at 90.0°. Energies are on a 2×3 k-mesh that is shifted off Γ. Levels are on a 4×4 one with Γ, which can miss a band's edge, and so are HSE06's energies, as differences from r²SCAN+rVV10's. One-shot HSE06 is HSE06's energy and levels on r²SCAN+rVV10's orbitals, without self-consistency. There is no vibrational energy, substrate or electrode. The learned potential PET-MAD, with an electrostatic term of ours, relaxed 163 arrangements of a face on 1 cut between the layers of cations, with the inside held, and then 16 whole films. It also relaxed 5 starts made from the forms that like films take at another thickness or strain, in a smaller cell or in a like compound. With steps from PET-MAD, r²SCAN+rVV10 relaxed 4 structures, and this is the lowest. The others ended +0.00, +0.00 and +0.00 eV from it. One that only DFT keeps may have little or no barrier against leaving its phase. No larger cell was searched, and no other phase unless this film or a like one fell into it. Every atom was free, with no symmetry. The other functionals' values are single points on that structure and on its crystal's. By our own marks, a film keeps its phase if at most a twentieth of its middle layers' bonds break, as few are new, and as vectors they lie within 0.35 Å of the crystal's on average. A bond that moves by over 1.2 Å counts as broken.", "known_errors": ["r²SCAN+rVV10's bare surface energies, as means over Wulff shapes, against 17 measured on oxides, nearly all by calorimetry on powders: 28% off on average (our mark is 25%), and 7 are too large in size; the changes between them are 79% off (mark 50%), and 37 of 49 go the right way. This missed our marks. The measurements disagree too: monoclinic ZrO2 has 3.45 J/m² by its heat of solution (Radha et al., 2009), and 1.93 by that of adsorbing water (Drazin and Castro, 2015).", "r²SCAN+rVV10's shifts of the outer atoms, against 18 from diffraction on TiO2, Al2O3, MgO and ZnO: 64% off on average (our mark is 40%), and 12 are too large in size; 16 of 18 have the right sign. This missed our marks.", "The crystals' ionisation energies in HSE06, one-shot or self-consistent, against 9 from photoemission on oxides and GaN: 7% off on average (our mark is 10%), and 3 are too large in size; the changes between them are 71% off (mark 50%), and 24 of 27 go the right way. This missed our marks.", "A search with twice the effort, from another seed, found a lower form, by over 0.02 J/m², in 0 of 40 bare films that keep their phase. The largest gain was 0.00 J/m², or 0% of their mean surface energy.", "The records give the forms so found, but a film with no such start may have missed as much.", "In PBEsol, Quantum ESPRESSO's energies for each area differ from VASP's by 1.1% on average, in 82 of our bare films.", "On average over the 15 of our bare GeO2 films that had both, one-shot HSE06 differs from self-consistent HSE06 by 0.5% in the energy for each area, +0.01 eV (+0.1%) in the ionisation energy and -0.02 eV (-0.6%) in the gap."], "doubts": ["Some of these results are doubtful; see the notes after them."], "thickness_at_the_crystal's_density_nm": 0.48, "r²SCAN+rVV10_phase": "Of the 12 bonds that its middle has as cut, it has broken 4, and it has made 0 new. As vectors they lie 0.87 Å from the crystal's. The coordination there is 4.0. So it has left its phase, as it was cut.", "energies": {"about": "The film's energy over that of its crystal, for the area of its two faces, so it's their mean.", "excess_energy_J_per_m2": {"r²SCAN+rVV10": 1.447, "r²SCAN": 1.197, "PBEsol": 1.046, "LDA": 1.346, "one-shot HSE06": 0.923, "HSE06": 0.919, "spread_as_percent_of_the_main_value": 36}, "the_compound's_usual_phase": "rutile (P4₂/mnm)", "the_film's_energy_over_that_phase's_crystal_meV_per_cation": {"r²SCAN+rVV10": 1045.7, "r²SCAN": 865.4, "PBEsol": 756.4, "LDA": 972.7, "one-shot HSE06": 667.1, "HSE06": 664.4}}, "r²SCAN+rVV10_stress": {"about": "The film's stress beyond its crystal's, as the mean of its two faces. It's positive where a face would shrink, and x is along the cell's first axis.", "excess_stress_N_per_m": {"xx": -2.2, "yy": -7.67, "xy": 0.0}}, "levels_eV": {"the_top's_vacuum_over_the_bottom's": {"r²SCAN+rVV10": 0.0, "r²SCAN": 0.0, "PBEsol": 0.0, "LDA": 0.0, "HSE06": 0.0}, "about_the_edges": "Against the vacuum beside each face. The film's own edges are its last filled and first empty levels, wherever in the film they lie.", "the_film's_own_edges": {"r²SCAN+rVV10": {"top": {"ionisation_energy": 8.56, "electron_affinity": 4.54}, "bottom": {"ionisation_energy": 8.56, "electron_affinity": 4.54}, "gap": 4.02}, "one-shot HSE06": {"top": {"ionisation_energy": 9.39, "electron_affinity": 4.16}, "bottom": {"ionisation_energy": 9.39, "electron_affinity": 4.16}, "gap": 5.23}, "HSE06": {"top": {"ionisation_energy": 9.43, "electron_affinity": 4.16}, "bottom": {"ionisation_energy": 9.43, "electron_affinity": 4.17}, "gap": 5.26}}}, "r²SCAN+rVV10_structure": {"about": "Coordinations are Hoppe's effective ones, with their weighted bond lengths. An anion's charge is Bader's, with its hydrogens'. A face's anions are those down to 1.2 Å under its outer layer of cations.", "space_group_within_0.05_A": "P2_1/c", "its_cut_leaves_two_like_faces": true, "the_crystal": {"coordination": 6.0, "bond_A": 1.887, "bader_charge_e": 2.59, "anions": ["4 O on 3 cations at 1.89 Å, -1.30 e"]}, "layers_of_cations_from_the_top": {"coordination": [4.0, 4.0], "bond_A": [1.751, 1.751], "bader_charge_e": [2.48, 2.48]}, "spacings_between_them_A": [2.147], "their_changes_from_the_crystal's_percent": [-10.8], "each_face's_anions_and_any_foreign_ones_inside": {"top": ["4 O on 2 cations at 1.75 Å, -1.24 e"], "bottom": ["4 O on 2 cations at 1.75 Å, -1.24 e"]}, "cell_A": [[4.404, 0.0, 0.0], [0.0, 5.259, 0.0], [0.0, 0.0, 18.1]], "fractional_positions": {"O": "0.2212 0.6500 0.6145; 0.2794 0.1500 0.6145; 0.7621 0.9737 0.5306; 0.7384 0.4737 0.5306; 0.2622 0.8138 0.4695; 0.2384 0.3138 0.4694; 0.7212 0.1374 0.3855; 0.7793 0.6374 0.3855", "Ge": "0.1334 0.9095 0.5593; 0.3671 0.4095 0.5593; 0.6336 0.8778 0.4407; 0.8671 0.3778 0.4407"}}, "notes_on_the_results": {"doubts": ["This film has left the phase that it was cut from, so its values are those of what it became, and its energy for each area isn't that phase's surface energy. "]}, "run_times": ["a crystal's r²SCAN+rVV10 relaxation in VASP, with steps from PET-MAD, 2 runs (6 to 12 atoms): 347 to 884 s each on 16 vCPUs (AMD EPYC).", "a search of the faces with the learned potential PET-MAD, 2 runs (12 atoms): 88 to 90 s each on 16 vCPUs (AMD EPYC).", "a film's r²SCAN+rVV10 relaxation in VASP, with steps from PET-MAD, 4 runs (12 atoms): 269 to 1,374 s each on 8 vCPUs (AMD EPYC, Intel Xeon).", "relaxations with the learned potential PET-MAD, 2 runs (12 atoms): 30 to 33 s each on 8 vCPUs (AMD EPYC).", "a film's single points in VASP, in r²SCAN+rVV10, r²SCAN, PBEsol and the LDA, with Bader's charges by critic2 (12 atoms): 465 s on 8 vCPUs (AMD EPYC).", "a film's one-shot HSE06 single point in VASP, after one in r²SCAN+rVV10 (12 atoms): 252 s on 16 vCPUs (Intel Xeon).", "a film's HSE06 single point in VASP, after one in r²SCAN+rVV10 (12 atoms): 1,567 s on 16 vCPUs (AMD EPYC).", "a crystal's single points in VASP, in r²SCAN+rVV10, r²SCAN, PBEsol and the LDA, with Bader's charges by critic2 (6 atoms): 152 s on 8 vCPUs (Intel Xeon).", "a crystal's one-shot HSE06 single point in VASP, after one in r²SCAN+rVV10, 2 runs (6 atoms): 217 to 287 s each on 16 vCPUs (Intel Xeon).", "a crystal's HSE06 single point in VASP, after one in r²SCAN+rVV10, 2 runs (6 atoms): 3,071 to 4,934 s each on 32 vCPUs (AMD EPYC).", "a crystal's single points in VASP, in r²SCAN+rVV10, r²SCAN, PBEsol and the LDA, with Bader's charges by critic2 (6 atoms): 267 s on 16 vCPUs (AMD EPYC)."]}